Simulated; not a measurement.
{"formula": "Zr6PtBi2", "space_group": "P-62m", "property": "Bader charges", "method": {"name": "r²SCAN, with Bader's analysis of the density", "program": "our DFT code", "known_error": "In our tests on over 100 crystals, our DFT code's and VASP's mean charges of an element differed by 0.01 e in the median, and by about 0.3 e at most, in perchlorates, where our DFT code's match a calculation with all the electrons."}, "notes": ["Sites are numbered by element in the order of the structure's list, and are given only where an element's atoms differ by 0.05 e or more.", "A Bader charge is not an oxidation state: in a salt it's usually smaller, and in an alloy it also counts how the atoms share the space.", "Our own script averages the atoms' charges, and gives any maximum of the density on a bond between two like atoms of a non-metal or metalloid to those atoms.", "Electrons between the atoms, as in an electride, count as an atom's unless the density has a maximum there.", "The values leave out spin–orbit coupling."], "values": {"mean_charges_e": {"Zr": 1.03, "Pt": -2.71, "Bi": -1.73}, "charges_of_unlike_sites_e": {"Zr1": 0.92, "Zr2": 1.13}, "mean_basin_volumes_Å3": {"Zr": 18.5, "Pt": 28.9, "Bi": 32.5}}, "structure": {"cell": {"a": 7.95, "c": 3.746}, "sites": [["Zr", "3f", 0.4003, 0, 0], ["Zr", "3g", 0.7538, 0, 0.5], ["Pt", "1a", 0, 0, 0], ["Bi", "2d", "1/3", "2/3", 0.5]], "relaxed_in": "r²SCAN", "starting_structure": "a calculated one, made by putting other elements into a structure from the Materials Project or the Crystallography Open Database and relaxing it with the learned potential PET-OMat"}, "ground_state": {"method": "r²SCAN", "program": "our DFT code", "energy_above_hull_meV_per_atom": 0, "magnetic_order": "none"}, "run_times": {"this_property": ["Our DFT code, r²SCAN single point with Bader charges (9 atoms, 637 k-points): 41 s on 4 vCPUs (AMD EPYC)."]}}